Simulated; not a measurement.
{"formula": "Mg2CdZn2S5", "space_group": "I-4m2", "property": "elastic stiffness", "method": {"name": "r²SCAN, from the stresses under strains of about 1% with the atoms relaxed, at 0 K", "program": "dft", "known_error": "In our tests of r²SCAN on semiconductors and insulators without moments, the bulk modulus was typically 6% from the measured one (167 crystals), and the shear modulus 4%, mostly too high (57)."}, "notes": ["The constants are the independent ones, in Voigt's notation, with x along a and y in the plane of a and b.", "The first three moduli are a polycrystal's, as Hill's means of Reuss's and Voigt's bounds, and they give the sound speeds and the Debye temperature. The hydrostatic bulk modulus is a single crystal's, in the limit of zero pressure. The minimum conductivity is Cahill's estimate of what vibrations alone would carry in the same solid fully disordered, at high temperature, and isn't the crystal's.", "An elastically stable crystal can still have unstable vibrations.", "The remaining notes are on the crystal's structure and ground state.", "The gap in r²SCAN is typically 20 to 30% too narrow, by our tests."], "structure": {"cell": {"a": 3.943, "c": 28.148}, "sites": [["Mg", "4e", 0, 0, 0.3931], ["Cd", "2a", 0, 0, 0], ["Zn", "4e", 0, 0, 0.2041], ["S", "2c", 0, 0.5, 0.25], ["S", "4f", 0, 0.5, 0.0562], ["S", "4f", 0, 0.5, 0.6581]], "relaxed_in": "r²SCAN", "starting_structure": "a calculated one, made by putting other elements into a structure from the Materials Project or the Crystallography Open Database and relaxing it with the learned potential PET-OMat"}, "values": {"bulk_modulus_GPa": 66.6, "shear_modulus_GPa": 24.3, "young_modulus_GPa": 64.9, "poisson_ratio": 0.34, "elastically_stable": true, "elastic_constants_GPa": {"C11": 108, "C12": 33.8, "C13": 57.0, "C33": 88.3, "C44": 32.9, "C66": 13.9}, "density_g_per_cm3": 3.43, "hydrostatic_bulk_modulus_GPa": 66.6, "bulk_modulus_bounds_GPa": [66.6, 66.6], "shear_modulus_bounds_GPa": [22.1, 26.4], "universal_anisotropy_index": 0.96, "bulk_over_shear_modulus": 2.75, "young_moduli_along_x_y_z_GPa": [71.1, 71.1, 42.5], "linear_compressibilities_along_x_y_z_per_TPa": [5.2, 5.2, 4.62], "longitudinal_sound_speed_km_per_s": 5.37, "transverse_sound_speed_km_per_s": 2.66, "mean_sound_speed_km_per_s": 2.98, "debye_temperature_K": 318, "minimum_lattice_thermal_conductivity_W_per_m_K": 0.76}, "ground_state": {"method": "r²SCAN", "program": "dft", "energy_above_hull_meV_per_atom": 26, "magnetic_order": "none"}, "run_times": {"this_property": ["r²SCAN relaxation in a fixed cell for the elastic constants, 3 runs (10 atoms, 81 k-points): from 13 s (3 steps) to 39 s (4 steps) on 4 vCPUs, summing to 78 s.", "r²SCAN relaxation in a fixed cell for the elastic constants (10 atoms, 81 k-points, 4 steps): 5 s on 16 vCPUs (AMD EPYC 9R05).", "r²SCAN relaxation in a fixed cell for the elastic constants (10 atoms, 81 k-points, 2 steps): 3 s on one H100 GPU.", "Together these used 6.5 vCPU-minutes and 3 s of an H100."]}}